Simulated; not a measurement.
{"formula": "K2BaThS4", "space_group": "P2/m", "property": "electric field gradients and quadrupole couplings", "method": {"name": "r²SCAN+rVV10", "program": "dft", "known_error": "In our tests on 74 crystals, 83 quadrupole couplings of various elements lay typically 10% from the measured ones, and within 25% four times in five, though small ones can be far off."}, "notes": ["The gradients are for atoms at rest. Vzz is the tensor's principal value of largest size. A coupling is the size of eQVzz/h, for the isotope's tabulated quadrupole moment Q (Stone, IAEA, INDC(NDS)-0833, 2021). A site's number counts its element's sites in the structure's order.", "Spin–orbit coupling is left out, which can move the gradients at and beside Th. In our tests it moved some heavy elements' by next to nothing, and Bi's in Bi₂Se₃ by over half.", "We haven't compared a gradient at Th with measurement, so the known error doesn't cover it.", "The remaining notes are on the crystal's structure and ground state.", "The gap in r²SCAN+rVV10 is typically 20 to 30% too narrow, by our tests."], "caution": "Some of these results are doubtful; see the notes after them.", "values": {"sites": {"K1": {"Vzz_1e21_V_per_m2": -0.82, "asymmetry": 0.33, "Vzz_axis": "at 41° to its shortest bond (to S)", "isotope": "39K", "quadrupole_coupling_size_MHz": 1.2, "highest_NQR_line_MHz": 0.611}, "K2": {"Vzz_1e21_V_per_m2": -1.38, "asymmetry": 0.93, "Vzz_axis": "at 46° to its shortest bond (to S)", "isotope": "39K", "quadrupole_coupling_size_MHz": 2.01, "highest_NQR_line_MHz": 1.14}, "Ba": {"Vzz_1e21_V_per_m2": 9.26, "asymmetry": 0.86, "isotope": "137Ba", "quadrupole_coupling_size_MHz": 52.9, "highest_NQR_line_MHz": 29.5}, "Th": {"Vzz_1e21_V_per_m2": 23.0, "asymmetry": 0.84, "isotope": "229Th", "quadrupole_coupling_size_MHz": 1730, "highest_NQR_line_MHz": 469}, "S1": {"Vzz_1e21_V_per_m2": -1.2, "asymmetry": 0.61, "isotope": "33S", "quadrupole_coupling_size_MHz": 2.01, "highest_NQR_line_MHz": 1.06}, "S2": {"Vzz_1e21_V_per_m2": -2.51, "asymmetry": 0.19, "isotope": "33S", "quadrupole_coupling_size_MHz": 4.21, "highest_NQR_line_MHz": 2.12}}}, "structure": {"cell": {"a": 7.662, "b": 4.322, "c": 7.661, "beta": 109.04}, "sites": [["K", "1a", 0, 0, 0], ["K", "1e", 0.5, 0.5, 0], ["Ba", "1f", 0, 0.5, 0.5], ["Th", "1g", 0.5, 0, 0.5], ["S", "2m", 0.2742, 0, 0.7159], ["S", "2n", 0.2869, 0.5, 0.289]], "relaxed_in": "r²SCAN+rVV10", "starting_structure": "a calculated one from the Alexandria database"}, "ground_state": {"method": "r²SCAN+rVV10", "program": "dft", "energy_above_hull_meV_per_atom": 31, "magnetic_order": "none"}, "notes_on_the_results": {"notes": ["Where the asymmetry is near 1, Vzz's sign and axis say little."]}, "run_times": {"this_property": ["r²SCAN+rVV10 single point with electric field gradients (8 atoms, 150 k-points): 20 s on 4 vCPUs (Intel Xeon)."]}}